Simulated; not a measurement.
{"property": "adsorption energy", "adsorbate": "ZnEt2", "adsorbate_name": "diethylzinc", "adsorbate_formula": "C4H10Zn", "surface": "Ru(0001), with a quarter layer of O in hcp hollows (2×2)", "series": ["Adsorption of ZnEt2 on metals with adsorbed O, changing the metal, with its usual cover of O", "Adsorption of ZnEt2 on the metals, nitrides and oxides that meet in selective deposition, changing the surface", "Adsorption of ZnEt2 on Ru(0001), changing how the surface is ended"], "definition": "The energy of the slab with one adsorbate, less those of the relaxed clean slab and the free adsorbate, so that a negative one means binding. It has no zero-point, thermal or spin–orbit term.", "method": "Plane-wave PAW DFT, with a dipole correction and Gaussian smearing of 0.2 eV, extrapolated to none. r²SCAN+rVV10 relaxed the slabs at a cutoff of 570 eV with a shifted 2×2 mesh, and their energies are single points with a shifted 3×3 mesh. rev-vdW-DF2 and vdW-DF2 each relaxed the lowest structure and its references again, with no search of its own (so a looser form may be lower in it) and with the slab scaled to its own lattice, at 510 eV (570 for vdW-DF2). The free adsorbate is in a box, at Γ with 0.01 eV of smearing, relaxed from a conformer that the learned potential OrbMol chose. The DFT code's cutoffs are the middle of a smooth edge, and its single points have its search for lower electronic states. The slab's runs have no spin.", "slab": "The slab was cut from the bulk crystal, with 4 atomic layers. The lowest 2 are held at the bulk's places. Its pattern was then repeated in a wider cell. Its cell has 112 Ru and 7 O, and one adsorbate on one side, which is 0.57 per nm².", "search": "The learned potential PET-MAD with D3 and another learned potential proposed poses from 240 starts and 48 further moves. DFT took a few steps in 13 trials, and went on to relax 8. The search was for the whole molecule, and didn't look for its reactions, whose products may lie much lower. Starts were put in contact, so a barrier may lie between the gas and a structure here.", "known_errors": "This sort of face wasn't checked against measurements. On others r²SCAN+rVV10 mostly bound small adsorbates too strongly, with mean errors of 23% for atoms, radicals and CO on bare metals, 31% for other molecules there and 41% on bare conducting compounds. Against the RPA on its own structures, on Cu, Ru, Mo and TiN, r²SCAN+rVV10 bound molecules more strongly by 0.42 eV on average (44%, in 38 cases), and atoms and radicals by 0.45 eV (12%, in 17). rev-vdW-DF2 did so by 21% and 13%. In 70 random cases, two searches that were at least as thorough as this one differed by over 0.05 eV in five (by up to 1.2 eV, or about 50%), and in a sixth only one of them found a minimum with the molecule whole. So a lower structure is missed in a few per cent or more. In 25 cases, 1.3 to 2 times the area moved the energy by 0.02 eV on average (1%), and 0.19 at most. On ten metallic faces two more held layers moved CO's and O's energies by 0.06 eV on average (2%), and by 0.13 at most.", "adsorption_energy_eV": {"r²SCAN+rVV10": -1.52, "rev-vdW-DF2": -1.17, "vdW-DF2": -0.81}, "agreement": "The 3 functionals agree on the sign. They span 0.71 eV, or 47% of r²SCAN+rVV10's value.", "lower_product_from_another_start": {"about": "So in r²SCAN+rVV10 the whole adsorbate is at best metastable. The barrier to this wasn't calculated and may be high, and other products may lie lower.", "binding": "It is split into C2H5Zn (bonded to the surface's Ru) and C2H5 (bonded to the surface's Ru). Within the adsorbate 1 Zn–C bond opened.", "energy_from_the_same_zero_eV": {"r²SCAN+rVV10": -2.17, "rev-vdW-DF2": -1.85, "vdW-DF2": -1.05}}, "log10_of_the_desorption_rate_per_s": {"about": "Only an estimate, which takes the binding energy for the barrier. Its prefactor of 1e16 per second is assumed, and could be off by two or three powers of ten. Each 0.1 eV of error in the energy is about another, and r²SCAN+rVV10 mostly binds too strongly, so the true rate is probably higher, and may lie outside the range. A reaction may come first.", "150 °C": {"r²SCAN+rVV10": -2, "range_over_the_functionals": [-2, 6]}, "300 °C": {"r²SCAN+rVV10": 3, "range_over_the_functionals": [3, 9]}}, "in_r²SCAN+rVV10": {"geometry": {"about": "A bond here is a distance within 0.4 Å of the sum of two covalent radii, or 0.3 Å with H.", "binding": "2 of its H are each bonded to 1 Ru of the surface; its Zn is bonded to 1 Ru of the surface.", "bonds_to_the_surface": {"adsorbate H (which had bonds to 1 C) to surface Ru": {"ang": [1.93, 1.98], "bond_index_ICOBI": [0.09, 0.07]}, "adsorbate Zn (which had bonds to 2 C) to surface Ru (which had 1 O among its neighbours)": {"ang": [2.95], "bond_index_ICOBI": [0.04]}}, "height_of_its_lowest_C_over_the_outermost_O_ang": 1.49, "its_most_changed_bonds_free_and_adsorbed_ang": {"C–H": [[1.096, 1.14], [1.092, 1.13], [1.096, 1.094], [1.094, 1.093]], "Zn–C": [[1.93, 1.969], [1.93, 1.949]], "C–C": [[1.534, 1.519], [1.534, 1.526]]}, "angles_free_and_adsorbed_deg": {"at its bonded Zn": [[179.8], [165.6]]}, "largest_move_in_the_slab_but_for_H_ang": {"O": 0.03}, "shortest_distance_to_its_periodic_images_ang": 7.69}, "parts_of_the_energy_eV": {"straining_the_slab": 0.05, "straining_the_adsorbate": 0.26, "joining_the_two_in_those_shapes": -1.83}, "rVV10's_term_within_the_whole_eV": -0.65, "bader_charges_e": {"net_on_the_adsorbate's_atoms": 0.13, "at_its_closest_bonds_before_and_after": {"adsorbate H (which had bonds to 1 C)": [-0.03, -0.08], "surface Ru": [-0.01, 0.05], "adsorbate Zn (which had bonds to 2 C)": [0.78, 0.82], "surface Ru (which had 1 O among its neighbours)": [0.24, 0.18]}}, "dipole_of_the_free_adsorbate_debye": 0.04, "work_function_clean_and_covered_eV": [5.29, 4.86], "d_band_centre_of_the_clean_site_from_the_fermi_level_eV": {"Ru": -1.64}, "other_relaxed_structures": [{"binding": "2 of its H are each bonded to 1 Ru of the surface.", "closest_bonds": ["adsorbate H (which had bonds to 1 C) to surface Ru, 1.94 Å", "adsorbate H (which had bonds to 1 C) to surface Ru, 2.00 Å"], "energy_from_the_same_zero_eV": -1.51}], "structure": {"about": "In Å, from the slab's nearest atom, with z along the outward normal.", "cell_ang": [[14.271, 0.0, 0.0], [-7.136, 12.359, 0.0], [0.0, 0.0, 31.0]], "adsorbate": ["Zn -0.25 -2.29 2.96", "C -0.40 0.66 3.74", "C 0.03 -0.36 2.69", "H -0.20 1.69 3.42", "H -1.46 0.58 3.97", "H 0.16 0.50 4.66", "H 1.08 -0.22 2.41", "H -0.67 -0.19 1.80", "C -1.10 -5.15 2.87", "C -0.36 -4.10 3.68", "H -0.52 -5.32 1.92", "H -1.12 -6.14 3.32", "H -2.13 -4.87 2.64", "H -0.87 -3.99 4.65", "H 0.65 -4.44 3.90"], "nearest_atoms_of_the_slab": ["Ru 0.00 0.00 0.00", "Ru -1.02 -5.29 -0.01", "O 3.07 -0.59 1.19", "O -2.04 -2.36 1.23", "Ru -2.59 -0.81 0.06", "O -1.02 2.94 1.20", "O 2.04 -5.88 1.20", "Ru 1.51 -4.33 0.06", "Ru -2.10 1.71 0.06", "Ru -0.41 -2.67 0.04", "Ru 0.97 -7.14 0.06", "Ru 2.00 -1.84 0.06", "Ru 2.54 0.97 0.06", "Ru -3.12 -3.59 0.06", "Ru -3.60 -6.10 0.06", "O -3.05 -7.65 1.20", "Ru -1.43 -7.97 0.07", "Ru 0.61 2.64 0.07"]}}, "as_the_other_functionals_relaxed_it": {"rev-vdW-DF2": {"lattice_longer_by_percent": 0.5, "bond_from_its_H_to_Ru_ang": 1.95}, "vdW-DF2": {"lattice_longer_by_percent": 3.6, "binding": "Its H is near enough to the surface's Ru for a long or partial bond.", "distance_from_its_H_to_Ru_ang": 2.12}}, "orbital_levels_from_the_vacuum_eV": {"about": "An empty level within 1.2 eV of the vacuum is left out.", "r²SCAN+rVV10": {"free_adsorbate": {"highest_filled": -5.64}}}, "runs_below": "They are those on the slab with its adsorbate, and any that ran out of memory. The references' had like inputs, and are left out with their warnings. The first steps were stopped after six on purpose, which the DFT code can call a failure.", "run_times": ["run in the DFT code that needed more memory: 34 s on 8 vCPUs (AMD EPYC).", "relaxations with a learned potential, and not DFT (134 atoms): 34 s on one shared H100.", "search for poses with the learned potential PET-MAD-S 1.6.0 and D3 (134 atoms): 1,315 s on 16 vCPUs (Intel Xeon).", "r²SCAN+rVV10 first steps from several poses in the DFT code, 4 runs (134 atoms): 1,133 to 2,306 s each on 16 vCPUs (AMD EPYC).", "r²SCAN+rVV10 relaxation, 8 runs (134 atoms): 167 to 2,014 s each on 16 vCPUs (AMD EPYC, Intel Xeon).", "r²SCAN+rVV10 single point, 5 runs (134 atoms): 481 to 786 s each on 32 vCPUs (AMD EPYC, Intel Xeon).", "rev-vdW-DF2 relaxation, 2 runs (134 atoms): 307 to 967 s each on 16 vCPUs (AMD EPYC, Intel Xeon).", "rev-vdW-DF2 single point, 2 runs (134 atoms): 105 to 147 s each on 32 vCPUs (AMD EPYC).", "vdW-DF2 relaxation, 2 runs (134 atoms): 1,022 to 1,486 s each on 16 vCPUs (AMD EPYC).", "vdW-DF2 single point, 2 runs (134 atoms): 128 to 133 s each on 32 vCPUs (AMD EPYC)."]}